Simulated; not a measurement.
{"material": "amorphous GeO₂", "defect": "Ir in place of Ge", "method": "These results are calculated by density functional theory, in the hybrid HSE06 unless a key names another functional. The film is modelled by 6 periodic cells, with no surface, which were chosen from 11 for a low energy and a wide gap. First the learned potential PET-MAD-S 1.6 quenched them from the melt at about 60 K/ps, with springs to keep hot anions from pairing. r²SCAN then aged each by keeping whichever of over 100 local disturbances lowered it, and r²SCAN+rVV10 relaxed it to zero stress. Plain r²SCAN then relaxed its atoms once more. Each site is a random Ge atom of a cell. The film only relaxes about the defect, and isn't melted or annealed with it, so an impurity that was there during growth may be bonded otherwise. Our plane-wave PAW DFT code relaxed each charge at fixed volume and spin, first in r²SCAN (500 eV) from distorted starts and from the neighbouring charges' structures, and then in HSE06 (450 eV) from the best of those, at the k-point (¼, ¼, ¼), with Γ too for the band edges. Spin–orbit coupling and zero-point motion are left out. Charged cells have Kumagai and Oba's correction, and vertical levels that of Gake et al., both in our own code, with the film's dielectric constants from perturbation theory in r²SCAN, at Γ in one to three of its cells.", "known_error": "In our tests, mostly on vacancies, H and main-group guests in oxides and nitrides, a site's thermodynamic level in HSE06 moved by 0.05 eV in VASP at the same structures (root mean square), by 0.2 in a cell four times as large, and by 0.2 with 60% more starts, which moved a mean of six sites by 0.1. Most hardly moved, and a few by 1 eV or more. Those starts moved HSE06's vertical levels by 0.4 eV, and formation energies in both HSE06 and r²SCAN by 0.2, apart from two sites in Si₃N₄. Where we compared them, HSE06's gaps of such cells lay from about 1.5 eV under measured ones (SiO₂ and AlN) to about 1 over (Nb₂O₅), so whether a level near an edge is in a real film's gap isn't settled.", "check_against_measurements": "In HSE06, eleven vertical levels in amorphous oxides were 0.9 eV from measured absorption, photoemission and detrapping energies (root mean square), which misses our bar of 0.6, though an absorption also has the attraction that these leave out. The error in a change was 1.2 eV, against 2.1 for predicting none. HSE06's thermodynamic levels in two silicate glasses failed against redox potentials in melts: under 80% of pairs were in order, and changes were worse than predicting none. A melt compensates each charge and these cells don't, and the errors follow the defect's charge, by about 1 eV for each unit.", "definitions": "A level is the Fermi level at which two relaxed charges are equal in energy, whatever barrier lies between them. A vertical level keeps the atoms of its first charge, and has no attraction between electron and hole. Each method's edges are its own highest filled and lowest empty levels of the same cell with nothing added. They can be tail states, and they and the film's own traps can lie on the miscoordinated atoms that a fast quench leaves. U is the level at which a charge gains an electron less that at which it loses one. It is given only at sites where every carrier is on or beside the defect, and the spin on the Ir changes in both steps with no bond between anions made or broken, so its mean needn't be the difference of the mean levels. A carrier counts as spread if under about half of it lies in a sphere of 15 atoms' volume. So small a cell can't hold a shallow, hydrogen-like state. A state with no unpaired electron is spin-restricted. Each method has its own state of each charge, which is the lowest that it found, except that one with a spread carrier has to be 0.7 eV lower to count, and one with a carrier trapped elsewhere 0.5 eV. Charges that weren't tried can be lower, as the film itself can trap further carriers. A bond is any contact within 0.45 Å of the covalent radii's sum that no third atom bridges at over 80°. Formation energies have the Fermi level at the method's own valence edge, and exchange atoms with fcc Ir and Ge. They leave out what the glass itself gained, where undoing the defect shows a gain. If the Ir held all the change, its formal valence would be the charge plus 4. An atom's spin or share is that in its Voronoi cell.", "charges_tried": ["+1", "0", "−1", "−2"], "charges_left_out_as_too_large_for_the_cell": ["−3"], "site": "5 of 6", "place_angstrom": [7.4, 8.48, 0.58], "bonds_of_the_Ge_that_was_there_in_r2scan": "O at 1.72, O at 1.74, O at 1.76, O at 1.76 Å", "the_host_cells_atoms_by_number_of_bonds_in_r2scan": {"Ge": {"4": 36}, "O": {"2": 72}}, "structure_before_relaxing_made_from_the_r2scan_host": {"lattice_angstrom": [[12.326, -0.205, -0.277], [-0.206, 11.805, -0.128], [-0.279, -0.127, 11.4]], "positions_angstrom": {"Ge1": [4.34, 6.1, 3.84], "Ge2": [3.3, 0.14, 9.24], "Ge3": [2.19, 4.35, 8.9], "Ge4": [5.08, 2.06, 2.57], "Ge5": [4.16, 5.97, 7.0], "Ge6": [8.89, 7.92, 3.61], "Ge7": [11.45, 9.47, 8.55], "Ge8": [5.05, 1.23, 6.77], "Ge9": [4.36, 2.43, 10.8], "Ge10": [7.1, 5.72, 4.65], "Ge11": [1.97, 9.57, 7.82], "Ge12": [6.59, 3.94, 7.17], "Ge13": [1.63, 4.59, 3.51], "Ge14": [11.07, 9.94, 3.8], "Ge15": [8.91, 7.89, 9.43], "Ge16": [0.25, 2.47, 1.56], "Ge17": [8.96, 4.91, 8.85], "Ge18": [4.72, 11.15, 3.91], "Ge19": [4.97, 8.71, 7.75], "Ge20": [1.49, 6.27, 11.2], "Ge21": [6.52, 8.93, 5.05], "Ge22": [4.21, 7.78, 1.2], "Ge23": [-0.07, 11.8, -0.16], "Ge24": [9.91, 2.14, 8.42], "Ge25": [1.78, 11.07, 4.94], "Ge26": [0.57, 1.84, 8.25], "Ge27": [-0.16, 6.57, 2.27], "Ge28": [1.33, 9.04, 0.97], "Ge29": [6.85, 10.15, 9.62], "Ge30": [10.08, 4.5, 0.68], "Ge31": [7.22, 1.48, 10.13], "Ge32": [10.77, -0.15, 6.56], "Ge33": [2.85, 2.35, 4.96], "Ge34": [10.52, 0.23, 1.87], "Ge35": [8.05, 2.21, 1.78], "O36": [3.23, 10.33, 4.32], "O37": [3.37, 3.57, 9.93], "O38": [3.03, 5.42, 2.92], "O39": [0.95, 1.52, 0.26], "O40": [9.11, 6.57, 8.31], "O41": [0.83, 5.72, 1.1], "O42": [0.9, 7.92, 10.92], "O43": [11.26, 3.22, 0.68], "O44": [4.82, 0.31, 2.57], "O45": [10.51, 10.1, 7.22], "O46": [8.13, 7.38, 10.91], "O47": [8.25, 8.95, 4.89], "O48": [11.92, 1.11, 2.44], "O49": [7.26, 4.5, 8.68], "O50": [7.61, 4.64, 5.91], "O51": [4.96, 4.43, 6.87], "O52": [0.27, 5.69, 3.72], "O53": [1.84, 3.76, 5.03], "O54": [7.19, -0.01, 9.24], "O55": [3.48, 6.52, 0.2], "O56": [4.59, 0.12, 8.04], "O57": [5.86, 2.55, 9.88], "O58": [3.05, 9.11, 1.33], "O59": [0.45, 8.76, 8.11], "O60": [2.81, 5.73, 8.04], "O61": [5.49, 0.42, 5.3], "O62": [8.57, 6.21, 3.86], "O63": [5.26, 9.51, 9.26], "O64": [1.95, 0.91, 4.52], "O65": [11.51, 1.82, 9.05], "O66": [6.77, 2.4, 2.94], "O67": [8.04, 8.41, 2.18], "O68": [6.19, 7.2, 5.11], "O69": [1.93, 1.17, 9.05], "O70": [0.47, 10.14, 4.3], "O71": [5.85, 9.59, 6.51], "O72": [3.6, 6.4, 5.4], "O73": [4.69, 7.49, 2.85], "O74": [10.52, 8.55, 9.69], "O75": [5.76, 5.04, 3.75], "O76": [10.76, 0.04, 0.12], "O77": [9.85, 3.79, 7.83], "O78": [0.74, 10.65, 0.89], "O79": [4.7, 2.92, 1.1], "O80": [6.48, 2.19, 7.13], "O81": [3.96, 0.72, 10.73], "O82": [5.35, 7.01, 7.78], "O83": [0.32, 8.25, 2.21], "O84": [8.77, 2.19, 9.74], "O85": [7.5, 10.12, -0.07], "O86": [5.73, 8.04, 0.39], "O87": [-0.04, 0.96, 6.87], "O88": [5.91, 9.89, 3.72], "O89": [9.18, 1.11, 2.51], "O90": [10.6, 8.24, 3.83], "O91": [9.54, 0.94, 7.18], "O92": [7.43, 1.29, 0.43], "O93": [7.95, 9.15, 8.67], "O94": [2.52, 10.31, 9.31], "O95": [3.27, 8.54, 7.31], "O96": [9.59, 4.95, 10.46], "O97": [1.19, 3.42, 7.83], "O98": [1.78, 10.89, 6.68], "O99": [1.07, 5.17, 9.96], "O100": [1.54, 3.29, 2.34], "O101": [10.51, 5.95, 1.6], "O102": [3.54, 2.09, 6.54], "O103": [10.4, 10.38, 2.26], "O104": [-0.26, 11.12, 9.6], "O105": [10.32, 11.2, 4.77], "O106": [8.61, 3.82, 1.36], "O107": [4.12, 2.75, 3.84], "Ir108": [7.4, 8.48, 0.58]}}, "gap_in_hse06_ev": 5.19, "gap_in_r2scan_ev": 3.9, "levels": [{"charges": "+1/0", "above_valence_edge_in_hse06_ev": 2.11, "below_conduction_edge_in_hse06_ev": 3.08, "above_valence_edge_in_r2scan_ev": 1.32}, {"charges": "0/−1", "above_valence_edge_in_hse06_ev": 3.97, "below_conduction_edge_in_hse06_ev": 1.22, "above_valence_edge_in_r2scan_ev": 3.2}, {"charges": "−1/−2", "above_valence_edge_in_hse06_ev": 4.95, "below_conduction_edge_in_hse06_ev": 0.24, "above_valence_edge_in_r2scan_ev": 3.86}], "vertical_levels": [{"from_charge": "+1", "to_charge": "0", "above_valence_edge_in_hse06_ev": 3.61, "below_conduction_edge_in_hse06_ev": 1.58}, {"from_charge": "0", "to_charge": "+1", "above_valence_edge_in_hse06_ev": 0.67, "below_conduction_edge_in_hse06_ev": 4.52}, {"from_charge": "0", "to_charge": "−1", "above_valence_edge_in_hse06_ev": 4.94, "below_conduction_edge_in_hse06_ev": 0.25}, {"from_charge": "−1", "to_charge": "0", "above_valence_edge_in_hse06_ev": 2.97, "below_conduction_edge_in_hse06_ev": 2.23}, {"from_charge": "−1", "to_charge": "−2", "above_valence_edge_in_hse06_ev": 6.54, "below_conduction_edge_in_hse06_ev": -1.34, "notes_on_hse06": ["Here it lies within the conduction band."]}, {"from_charge": "−2", "to_charge": "−1", "above_valence_edge_in_hse06_ev": 2.9, "below_conduction_edge_in_hse06_ev": 2.29}], "u_by_charge_in_hse06_ev": {"0": 1.86, "−1": 0.98}, "states_in_hse06": [{"charge": "+1", "unpaired_electrons": 0, "carriers": "on or beside the defect", "lowest_of_the_charges_tried_at_fermi_levels": "below 2.11 eV", "formation_energy_in_r2scan_ev": 3.93, "correction_included_in_hse06_ev": 0.4, "bonds_of_the_added_Ir": "O at 1.76, O at 1.82, O at 1.83, O at 1.92 Å", "other_minima": [{"uncorrected_energy_over_this_in_hse06_ev": 0.24, "unpaired_electrons": 2}, {"uncorrected_energy_over_this_in_hse06_ev": 0.7, "unpaired_electrons": 4}], "unpaired_electrons_tried_in_either_method": [0, 2, 4], "starts": {"HSE06": 3, "r²SCAN": 16}, "largest_force_ev_per_angstrom": 0.037, "relaxed_positions_of_atoms_that_moved_over_0.15_angstrom": {"Ge1": [4.48, 6.04, 3.75], "Ge6": [9.04, 7.91, 3.91], "Ge20": [1.58, 6.44, 11.16], "Ge22": [4.17, 7.94, 1.24], "Ge28": [1.24, 9.1, 1.09], "O41": [1.01, 5.85, 1.1], "O42": [0.94, 8.07, 10.98], "O43": [11.36, 3.31, 0.55], "O46": [7.88, 7.36, 10.76], "O55": [3.59, 6.78, 0.07], "O58": [2.91, 9.07, 1.65], "O60": [2.82, 5.66, 7.89], "O62": [8.74, 6.22, 4.09], "O67": [8.14, 8.04, 2.28], "O70": [0.55, 10.2, 4.17], "O72": [3.73, 6.43, 5.28], "O73": [4.94, 7.36, 2.67], "O75": [5.92, 5.03, 3.73], "O83": [0.15, 8.28, 2.19], "O85": [7.67, 10.02, -0.2], "O86": [5.6, 8.88, 0.61], "O90": [10.7, 8.31, 4.01], "O93": [7.88, 9.15, 8.53], "O96": [9.42, 5.02, 10.54], "O99": [1.15, 5.37, 9.9], "Ir108": [7.36, 8.37, 0.74]}}, {"charge": "0", "unpaired_electrons": 3, "carriers": "on or beside the defect", "lowest_of_the_charges_tried_at_fermi_levels": "above 2.11 eV and below 3.97 eV", "formation_energy_in_r2scan_ev": 5.25, "bonds_of_the_added_Ir": "O at 1.87, O at 1.88, O at 1.89, O at 1.90 Å", "atoms_with_most_spin": [{"atom": "Ir108", "spin": 1.89}, {"atom": "O67", "spin": 0.3, "from_the_added_atom_angstrom": 1.9, "bonds": "Ge at 1.77, Ir at 1.89 Å"}, {"atom": "O86", "spin": 0.28, "from_the_added_atom_angstrom": 1.9, "bonds": "Ge at 1.74, Ir at 1.88 Å"}, {"atom": "O46", "spin": 0.24, "from_the_added_atom_angstrom": 1.9, "bonds": "Ge at 1.75, Ir at 1.90 Å"}], "other_minima": [{"uncorrected_energy_over_this_in_hse06_ev": 0.18, "unpaired_electrons": 1}], "unpaired_electrons_tried_in_either_method": [1, 3, 5], "starts": {"HSE06": 2, "r²SCAN": 19}, "largest_force_ev_per_angstrom": 0.024, "relaxed_positions_of_atoms_that_moved_over_0.15_angstrom": {"Ge6": [8.95, 7.75, 3.71], "Ge7": [11.53, 9.6, 8.43], "Ge15": [9.07, 8.06, 9.59], "Ge17": [8.84, 4.94, 9.06], "Ge20": [1.63, 6.43, 11.31], "Ge22": [4.15, 8.03, 1.45], "Ge28": [1.21, 9.12, 1.07], "Ge32": [10.8, 0.01, 6.47], "O38": [3.13, 5.26, 2.94], "O40": [9.06, 6.61, 8.63], "O41": [1.02, 5.89, 1.25], "O42": [0.97, 8.03, 11.0], "O43": [11.37, 3.42, 0.43], "O45": [10.5, 10.31, 7.24], "O46": [8.74, 7.99, 11.31], "O48": [11.67, 1.29, 2.36], "O51": [4.89, 4.34, 6.98], "O55": [3.62, 6.8, 0.29], "O58": [2.84, 9.17, 1.68], "O59": [0.46, 8.86, 7.95], "O62": [8.75, 6.1, 4.22], "O67": [7.89, 7.67, 2.29], "O73": [4.63, 7.48, 3.01], "O74": [10.71, 8.63, 9.58], "O77": [9.9, 3.95, 8.08], "O83": [0.11, 8.33, 2.19], "O85": [7.42, 10.29, -0.2], "O86": [5.58, 8.9, 1.0], "O89": [8.97, 0.74, 2.44], "O91": [9.59, 1.16, 7.03], "O96": [9.02, 4.93, 10.78], "O97": [1.12, 3.53, 7.95], "O99": [1.16, 5.3, 10.1], "O106": [8.87, 3.61, 1.77], "Ir108": [7.44, 8.7, 0.78]}}, {"charge": "−1", "unpaired_electrons": 2, "carriers": "on or beside the defect", "lowest_of_the_charges_tried_at_fermi_levels": "above 3.97 eV and below 4.95 eV", "formation_energy_in_r2scan_ev": 8.45, "correction_included_in_hse06_ev": 0.21, "bonds_of_the_added_Ir": "O at 1.91, O at 1.93, O at 1.94, O at 1.98 Å", "atoms_with_most_spin": [{"atom": "Ir108", "spin": 1.42}, {"atom": "O86", "spin": 0.21, "from_the_added_atom_angstrom": 1.9, "bonds": "Ge at 1.71, Ir at 1.91 Å"}, {"atom": "O46", "spin": 0.15, "from_the_added_atom_angstrom": 1.9, "bonds": "Ge at 1.73, Ir at 1.93 Å"}], "other_minima": [{"uncorrected_energy_over_this_in_hse06_ev": 0.52, "unpaired_electrons": 0}, {"uncorrected_energy_over_this_in_hse06_ev": 0.57, "unpaired_electrons": 2}], "unpaired_electrons_tried_in_either_method": [0, 2, 4], "starts": {"HSE06": 3, "r²SCAN": 17}, "largest_force_ev_per_angstrom": 0.035, "relaxed_positions_of_atoms_that_moved_over_0.15_angstrom": {"Ge6": [8.93, 7.69, 3.58], "Ge7": [11.55, 9.61, 8.42], "Ge15": [9.09, 8.1, 9.71], "Ge16": [0.15, 2.56, 1.49], "Ge17": [8.81, 4.96, 9.13], "Ge20": [1.68, 6.43, 11.33], "Ge22": [4.21, 8.06, 1.44], "Ge30": [10.04, 4.48, 0.88], "Ge32": [10.8, 0.03, 6.47], "Ge35": [8.05, 2.08, 1.87], "O38": [3.17, 5.23, 2.94], "O40": [9.06, 6.63, 8.76], "O41": [1.06, 5.91, 1.27], "O42": [1.0, 8.02, 11.0], "O43": [11.38, 3.45, 0.42], "O45": [10.52, 10.33, 7.23], "O46": [8.89, 8.09, 11.43], "O47": [8.28, 8.94, 4.67], "O48": [11.64, 1.32, 2.35], "O50": [7.53, 4.54, 6.03], "O51": [4.87, 4.34, 7.04], "O52": [0.42, 5.8, 3.8], "O55": [3.65, 6.81, 0.3], "O58": [2.88, 9.18, 1.66], "O59": [0.49, 8.88, 7.93], "O62": [8.8, 6.1, 4.33], "O67": [7.96, 7.37, 2.19], "O71": [5.98, 9.52, 6.49], "O73": [4.61, 7.49, 3.03], "O74": [10.76, 8.61, 9.55], "O77": [9.89, 3.98, 8.15], "O83": [0.16, 8.35, 2.2], "O85": [7.45, 10.4, -0.15], "O86": [5.61, 8.95, 1.01], "O89": [8.96, 0.71, 2.42], "O91": [9.61, 1.2, 7.03], "O92": [7.36, 1.52, 0.39], "O93": [8.06, 9.16, 8.78], "O96": [8.93, 4.86, 10.86], "O97": [1.14, 3.54, 7.96], "O99": [1.19, 5.3, 10.13], "O101": [10.6, 5.9, 1.73], "O103": [10.55, 10.34, 2.23], "O106": [8.95, 3.57, 1.89], "Ir108": [7.49, 8.73, 0.84]}}, {"charge": "−2", "unpaired_electrons": 1, "carriers": "on or beside the defect", "lowest_of_the_charges_tried_at_fermi_levels": "above 4.95 eV", "formation_energy_in_r2scan_ev": 12.31, "correction_included_in_hse06_ev": 0.87, "bonds_of_the_added_Ir": "O at 1.86, O at 1.91, O at 1.99, O at 2.03, Ge at 2.40 Å", "atoms_with_most_spin": [{"atom": "Ir108", "spin": 0.63}, {"atom": "O86", "spin": 0.13, "from_the_added_atom_angstrom": 2.0, "bonds": "Ge at 1.70, Ir at 1.99 Å"}, {"atom": "O85", "spin": 0.12, "from_the_added_atom_angstrom": 1.9, "bonds": "Ge at 1.84, Ir at 1.86 Å"}, {"atom": "O46", "spin": 0.11, "from_the_added_atom_angstrom": 1.9, "bonds": "Ge at 1.76, Ir at 1.91 Å"}], "unpaired_electrons_tried_in_either_method": [1, 3], "starts": {"HSE06": 1, "r²SCAN": 13}, "largest_force_ev_per_angstrom": 0.023, "relaxed_positions_of_atoms_that_moved_over_0.15_angstrom": {"Ge3": [2.34, 4.29, 8.89], "Ge13": [1.51, 4.54, 3.41], "Ge15": [8.89, 8.03, 9.52], "Ge16": [-0.18, 2.6, 1.32], "Ge17": [8.7, 4.94, 9.02], "Ge20": [1.68, 6.21, 11.26], "Ge22": [4.34, 7.85, 1.16], "Ge23": [-0.24, 11.7, -0.12], "Ge29": [6.81, 10.03, 9.99], "Ge30": [9.98, 4.59, 0.76], "Ge31": [7.41, 1.38, 10.36], "Ge34": [10.01, -0.04, 1.76], "Ge35": [8.26, 2.15, 2.14], "O36": [3.19, 10.38, 4.16], "O37": [3.68, 3.47, 9.68], "O38": [3.07, 5.14, 2.93], "O39": [0.68, 1.46, 0.31], "O40": [8.97, 6.58, 8.54], "O41": [1.04, 5.8, 1.23], "O42": [1.01, 7.8, 10.88], "O43": [11.38, 3.72, 0.19], "O45": [10.36, 10.25, 7.29], "O46": [8.27, 7.71, 11.14], "O48": [10.83, 1.63, 1.82], "O49": [7.08, 4.5, 8.59], "O51": [4.88, 4.46, 6.74], "O54": [7.11, -0.09, 9.55], "O55": [3.66, 6.52, 0.2], "O57": [6.13, 2.55, 10.34], "O59": [0.41, 8.93, 7.97], "O62": [8.74, 6.28, 4.17], "O66": [6.72, 2.54, 2.86], "O67": [7.76, 7.93, 2.34], "O70": [0.45, 10.01, 4.69], "O73": [4.53, 7.46, 2.85], "O76": [10.59, -0.34, 0.03], "O77": [9.82, 3.98, 8.06], "O78": [0.9, 10.63, 0.66], "O79": [4.52, 2.9, 1.12], "O85": [8.66, 10.32, 1.63], "O86": [5.76, 8.35, 0.36], "O89": [8.91, 0.79, 2.99], "O90": [10.55, 8.42, 3.67], "O91": [9.63, 1.19, 7.06], "O92": [8.08, 1.25, 0.63], "O96": [8.77, 4.89, 10.76], "O98": [2.07, 10.96, 6.69], "O99": [1.32, 4.96, 10.13], "O100": [1.06, 3.2, 2.4], "O101": [10.57, 6.09, 1.5], "O103": [11.2, 10.9, 2.32], "O106": [8.93, 3.77, 1.89], "Ir108": [7.55, 9.14, 0.71]}}]}